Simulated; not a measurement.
{"formula": "SrBPO5", "space_group": "P3_121", "property": "second-order optical susceptibility", "method": {"name": "r²SCAN perturbation theory to third order, for the electrons at low frequency with the ions held", "program": "The DFT code, with our own scripts for the figures over directions", "known_error": "In our tests on 17 crystals with gaps over 1.5 eV in r²SCAN, a main entry was typically 15% from the one measured with infrared light and at worst 3 times it, in NaNO₂, and small entries were far rougher."}, "notes": ["The response has local fields but no excitons, and keeps r²SCAN's own gap, which is about 6.3 eV on its k-mesh, though a mesh can miss the band edges.", "d is half of χ⁽²⁾, in Voigt's notation with x along a and z along c. Symmetry, and Kleinman's at low frequency, gives the entries that aren't listed, and all change sign in the inverted crystal.", "A powder's d is Kurtz and Perry's root mean square over orientations, which ignores phase matching. The largest d is a size, without its sign.", "Miller's ratio is the powder's d over the cube of the mean linear susceptibility.", "The remaining notes are on the crystal's structure and ground state.", "The gap in r²SCAN is typically 20 to 30% too narrow, by our tests."], "values": {"powder_d_pm_per_V": 0.07, "largest_d_with_pump_and_harmonic_polarised_alike_pm_per_V": 0.11, "light_polarised_for_that_d": "along a", "d_pm_per_V": {"d11": 0.11}, "refractive_indices_for_light_polarised": {"across c": 1.642, "along c": 1.661}, "miller_ratio_pm_per_V": 0.014}, "structure": {"cell": {"a": 6.864, "c": 6.823}, "sites": [["Sr", "3a", 0.3936, 0, "1/3"], ["B", "3a", 0.9013, 0, "1/3"], ["P", "3b", 0.4047, 0, "5/6"], ["O", "3b", 0.9557, 0, "5/6"], ["O", "6c", 0.1381, 0.5869, 0.3119], ["O", "6c", 0.1498, 0.3373, 0.0387]], "relaxed_in": "r²SCAN", "starting_structure": "a measured one from the Crystallography Open Database"}, "ground_state": {"method": "r²SCAN", "program": "dft", "energy_above_hull_meV_per_atom": 0, "magnetic_order": "none"}, "run_times": {"this_property": ["r²SCAN DFPT Raman tensors and χ⁽²⁾ with their ground state (24 atoms, 3×3×3 k-mesh, further k-points of its own for the field's response): 50 s on 16 vCPUs (AMD EPYC)."]}}